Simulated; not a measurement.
{"material": "amorphous LaAlO₃", "defect": "interstitial N", "method": "These results are calculated by density functional theory, in the hybrid HSE06 unless a key names another functional. The film is modelled by 6 periodic cells, with no surface, which were chosen from 8 for a low energy and a wide gap. First the learned potential PET-MAD-S 1.6 quenched them from the melt at about 60 K/ps, with springs to keep hot anions from pairing. r²SCAN then aged each by keeping whichever of over 100 local disturbances lowered it, and r²SCAN+rVV10 relaxed it to zero stress. Plain r²SCAN then relaxed its atoms once more. Each site is a random hollow of a cell. The film only relaxes about the defect, and isn't melted or annealed with it, so an impurity that was there during growth may be bonded otherwise. The search can move the defect by a bond or more, and to another place at each charge. Our plane-wave PAW DFT code relaxed each charge at fixed volume and spin, first in r²SCAN (500 eV) from distorted starts and from the neighbouring charges' structures, and then in HSE06 (450 eV) from the best of those, at the k-point (¼, ¼, ¼), with Γ too for the band edges. Spin–orbit coupling and zero-point motion are left out. Charged cells have Kumagai and Oba's correction, and vertical levels that of Gake et al., both in our own code, with the film's dielectric constants from perturbation theory in r²SCAN, at Γ in one to three of its cells.", "known_error": "In our tests, mostly on vacancies, H and main-group guests in oxides and nitrides, a site's thermodynamic level in HSE06 moved by 0.05 eV in VASP at the same structures (root mean square), by 0.2 in a cell four times as large, and by 0.2 with 60% more starts, which moved a mean of six sites by 0.1. Most hardly moved, and a few by 1 eV or more. Those starts moved HSE06's vertical levels by 0.4 eV, and formation energies in both HSE06 and r²SCAN by 0.2, apart from two sites in Si₃N₄. Where we compared them, HSE06's gaps of such cells lay from about 1.5 eV under measured ones (SiO₂ and AlN) to about 1 over (Nb₂O₅), so whether a level near an edge is in a real film's gap isn't settled.", "check_against_measurements": "In HSE06, eleven vertical levels in amorphous oxides were 0.9 eV from measured absorption, photoemission and detrapping energies (root mean square), which misses our bar of 0.6, though an absorption also has the attraction that these leave out. The error in a change was 1.2 eV, against 2.1 for predicting none. HSE06's thermodynamic levels in two silicate glasses failed against redox potentials in melts: under 80% of pairs were in order, and changes were worse than predicting none. A melt compensates each charge and these cells don't, and the errors follow the defect's charge, by about 1 eV for each unit.", "definitions": "A level is the Fermi level at which two relaxed charges are equal in energy, whatever barrier lies between them. A vertical level keeps the atoms of its first charge, and has no attraction between electron and hole. Each method's edges are its own highest filled and lowest empty levels of the same cell with nothing added. They can be tail states, and they and the film's own traps can lie on the miscoordinated atoms that a fast quench leaves. U is the level at which a charge gains an electron less that at which it loses one. It is given only at sites where every carrier is on or beside the defect, so its mean needn't be the difference of the mean levels. A carrier counts as spread if under about half of it lies in a sphere of 15 atoms' volume. So small a cell can't hold a shallow, hydrogen-like state. A state with no unpaired electron is spin-restricted. Each method has its own state of each charge, which is the lowest that it found, except that one with a spread carrier has to be 0.7 eV lower to count, and one with a carrier trapped elsewhere 0.5 eV. Charges that weren't tried can be lower, as the film itself can trap further carriers. A bond is any contact within 0.45 Å of the covalent radii's sum that no third atom bridges at over 80°. Formation energies have the Fermi level at the method's own valence edge, and exchange atoms with N₂ molecules. They leave out what the glass itself gained, where undoing the defect shows a gain. An atom's spin or share is that in its Voronoi cell.", "charges_tried": ["+1", "0", "−1", "−2", "−3"], "site": "6 of 6", "place_angstrom": [2.81, 8.86, -0.01], "the_host_cells_atoms_by_number_of_bonds_in_r2scan": {"Al": {"4": 16, "5": 5}, "La": {"6": 9, "7": 7, "8": 5}, "O": {"3": 21, "4": 41, "5": 1}}, "structure_before_relaxing_made_from_the_r2scan_host": {"lattice_angstrom": [[11.279, -0.109, -0.594], [-0.114, 11.239, 0.121], [-0.589, 0.108, 11.997]], "positions_angstrom": {"Al1": [9.94, 8.57, 10.46], "Al2": [1.31, 3.86, 5.98], "Al3": [10.45, 3.43, 3.3], "Al4": [5.85, 9.24, 1.19], "Al5": [0.14, 8.69, 5.21], "Al6": [9.59, 3.07, 6.33], "Al7": [3.1, 6.09, 8.29], "Al8": [7.46, 5.96, 12.18], "Al9": [9.51, 1.26, 1.74], "Al10": [6.97, 2.63, 9.95], "Al11": [7.73, 1.95, 4.01], "Al12": [1.02, 6.56, 10.64], "Al13": [4.09, 8.03, -1.28], "Al14": [3.2, 5.83, 5.51], "Al15": [5.57, 4.39, 4.13], "Al16": [6.9, 6.48, 2.33], "Al17": [8.65, 10.23, 0.07], "Al18": [3.39, 0.26, 1.31], "Al19": [0.38, 6.06, 7.49], "Al20": [2.9, 1.43, 7.67], "Al21": [5.07, 5.32, 10.15], "La22": [3.29, 6.24, 1.86], "La23": [3.0, 9.24, 7.44], "La24": [2.47, 3.36, 10.62], "La25": [6.49, 8.39, 9.4], "La26": [5.67, 3.47, 7.23], "La27": [9.36, 8.52, 7.25], "La28": [5.06, 0.09, 10.19], "La29": [9.08, 5.77, 5.07], "La30": [-0.38, 6.76, 2.0], "La31": [3.41, 9.26, 3.7], "La32": [6.19, -0.03, 6.46], "La33": [8.96, 0.56, 8.91], "La34": [5.91, 2.95, 1.12], "La35": [8.55, 9.72, 3.63], "La36": [10.47, 3.39, 11.4], "La37": [0.28, 0.66, 5.88], "La38": [0.44, 10.24, 2.09], "La39": [1.14, 11.13, 10.22], "La40": [2.35, 2.95, 2.93], "La41": [5.87, 7.34, 5.69], "La42": [8.49, 5.42, 9.06], "O43": [10.05, 6.24, 7.57], "O44": [7.8, 10.11, 7.71], "O45": [4.28, 4.52, 11.52], "O46": [10.02, 9.05, 0.05], "O47": [1.57, 4.68, 1.62], "O48": [5.45, 8.87, -0.49], "O49": [0.56, 2.77, 4.67], "O50": [4.42, 1.54, 6.82], "O51": [6.34, 4.17, 9.41], "O52": [10.55, 2.68, 1.72], "O53": [10.29, 0.15, 2.89], "O54": [5.69, 7.78, 2.22], "O55": [6.78, 5.72, 3.92], "O56": [6.08, 1.93, 11.24], "O57": [4.24, 6.98, 9.54], "O58": [7.68, 0.33, 4.65], "O59": [6.68, 1.51, 8.58], "O60": [2.32, 4.55, 4.65], "O61": [10.34, 9.75, 5.46], "O62": [2.46, 0.36, 2.83], "O63": [4.8, 9.48, 5.58], "O64": [2.11, 10.65, 0.44], "O65": [2.74, 9.44, 9.84], "O66": [7.03, 6.85, 7.61], "O67": [8.15, 7.94, 5.11], "O68": [3.2, 1.43, 9.42], "O69": [1.76, 11.21, 7.68], "O70": [3.74, 1.91, 0.81], "O71": [6.9, 5.05, 1.28], "O72": [7.93, 1.84, 2.27], "O73": [5.0, 10.03, 8.38], "O74": [-0.17, 7.5, 11.46], "O75": [1.76, 8.05, 2.31], "O76": [3.71, 7.02, 6.89], "O77": [9.73, 0.44, 0.22], "O78": [6.35, 2.88, 4.53], "O79": [10.95, 4.28, 6.1], "O80": [9.6, 5.23, -0.3], "O81": [10.29, 5.15, 3.21], "O82": [9.19, 2.9, 4.52], "O83": [7.48, 9.91, 1.35], "O84": [4.47, 4.18, 2.79], "O85": [6.51, 6.32, 10.75], "O86": [10.36, 9.87, 9.31], "O87": [1.48, 6.78, 8.87], "O88": [7.29, 10.44, 10.52], "O89": [0.49, 1.96, 10.84], "O90": [10.61, 8.47, 3.05], "O91": [1.66, 9.57, 5.23], "O92": [8.7, 2.83, 9.94], "O93": [10.01, 1.5, 6.92], "O94": [2.48, 7.03, 11.57], "O95": [4.65, 10.42, 1.75], "O96": [8.7, 7.77, 9.56], "O97": [3.88, 4.6, 8.82], "O98": [0.07, 7.25, 6.17], "O99": [4.83, 4.97, 5.63], "O100": [0.63, 4.86, 10.64], "O101": [8.22, 4.0, 6.88], "O102": [8.39, 7.03, 1.53], "O103": [3.68, 6.97, 4.21], "O104": [1.99, 5.31, 6.94], "O105": [1.78, 2.51, 6.96], "N106": [2.81, 8.86, -0.01]}}, "gap_in_hse06_ev": 5.2, "gap_in_r2scan_ev": 4.15, "levels": [{"charges": "+1/0", "above_valence_edge_in_hse06_ev": 2.48, "below_conduction_edge_in_hse06_ev": 2.72, "above_valence_edge_in_r2scan_ev": 1.7}, {"charges": "0/−1", "above_valence_edge_in_hse06_ev": 2.06, "below_conduction_edge_in_hse06_ev": 3.15, "above_valence_edge_in_r2scan_ev": 1.14}, {"charges": "−1/−2", "above_valence_edge_in_hse06_ev": 3.44, "below_conduction_edge_in_hse06_ev": 1.77, "above_valence_edge_in_r2scan_ev": 2.51}, {"charges": "−2/−3", "above_valence_edge_in_hse06_ev": 2.83, "below_conduction_edge_in_hse06_ev": 2.37, "above_valence_edge_in_r2scan_ev": 2.12}, {"charges": "+1/−1", "above_valence_edge_in_hse06_ev": 2.27, "below_conduction_edge_in_hse06_ev": 2.93, "above_valence_edge_in_r2scan_ev": 1.42}, {"charges": "−1/−3", "above_valence_edge_in_hse06_ev": 3.14, "below_conduction_edge_in_hse06_ev": 2.07, "above_valence_edge_in_r2scan_ev": 2.31}], "vertical_levels": [{"from_charge": "0", "to_charge": "+1", "above_valence_edge_in_hse06_ev": -0.22, "below_conduction_edge_in_hse06_ev": 5.42, "notes_on_hse06": ["Here it lies within the valence band."]}, {"from_charge": "0", "to_charge": "−1", "above_valence_edge_in_hse06_ev": 4.18, "below_conduction_edge_in_hse06_ev": 1.02}, {"from_charge": "−1", "to_charge": "0", "above_valence_edge_in_hse06_ev": 0.28, "below_conduction_edge_in_hse06_ev": 4.92}, {"from_charge": "−2", "to_charge": "−1", "above_valence_edge_in_hse06_ev": 0.46, "below_conduction_edge_in_hse06_ev": 4.74}, {"from_charge": "−2", "to_charge": "−3", "above_valence_edge_in_hse06_ev": 4.67, "below_conduction_edge_in_hse06_ev": 0.53}, {"from_charge": "−3", "to_charge": "−2", "above_valence_edge_in_hse06_ev": 1.25, "below_conduction_edge_in_hse06_ev": 3.96}], "u_by_charge_in_hse06_ev": {"0": -0.42, "−1": 1.38, "−2": -0.6}, "states_in_hse06": [{"charge": "+1", "unpaired_electrons": 0, "carriers": "on or beside the defect", "lowest_of_the_charges_tried_at_fermi_levels": "below 2.27 eV", "formation_energy_in_hse06_ev": 0.93, "formation_energy_in_r2scan_ev": 1.68, "correction_included_in_hse06_ev": 0.19, "bonds_of_the_added_N": "O at 1.40, O at 1.50, La at 2.47 Å", "new_bonds_between_anions": ["O64–N106 at 1.50 Å", "O89–N106 at 1.40 Å"], "other_minima": [{"uncorrected_energy_over_this_in_hse06_ev": 0.81, "unpaired_electrons": 2}], "unpaired_electrons_tried_in_either_method": [0, 2], "starts": {"HSE06": 2, "r²SCAN": 32}, "largest_force_ev_per_angstrom": 0.027, "relaxed_positions_of_atoms_that_moved_over_0.15_angstrom": {"Al18": [3.51, 0.36, 1.39], "La24": [2.62, 3.34, 10.67], "La36": [10.45, 3.51, 11.52], "La38": [0.35, 10.38, 2.07], "La39": [1.13, 10.98, 9.95], "O64": [2.34, 11.0, 0.22], "O65": [2.63, 9.32, 9.77], "O70": [3.85, 2.01, 0.98], "O77": [9.65, 0.36, 0.34], "O89": [0.74, 1.79, 11.29], "O100": [0.71, 4.73, 10.7], "N106": [1.03, 11.73, 0.13]}}, {"charge": "0", "unpaired_electrons": 1, "carriers": "on or beside the defect", "formation_energy_in_hse06_ev": 3.41, "formation_energy_in_r2scan_ev": 3.38, "bonds_of_the_added_N": "O at 1.36, Al at 1.91, La at 2.59 Å", "new_bonds_between_anions": ["O95–N106 at 1.36 Å"], "atoms_with_most_spin": [{"atom": "N106", "spin": 0.74}, {"atom": "O95", "spin": 0.2, "from_the_added_atom_angstrom": 1.4, "bonds": "N at 1.36, Al at 1.83, La at 2.79, La at 3.02 Å"}], "other_minima": [{"uncorrected_energy_over_this_in_hse06_ev": 0.16, "unpaired_electrons": 1}], "unpaired_electrons_tried_in_either_method": [1, 3], "starts": {"HSE06": 2, "r²SCAN": 22}, "largest_force_ev_per_angstrom": 0.03, "relaxed_positions_of_atoms_that_moved_over_0.15_angstrom": {"Al4": [6.07, 8.95, 1.12], "Al8": [7.5, 5.82, 12.11], "Al16": [6.98, 6.28, 2.27], "Al18": [3.11, 0.59, 1.2], "La24": [2.41, 3.38, 10.47], "La31": [3.33, 9.37, 3.79], "La34": [5.77, 2.91, 1.05], "La40": [2.24, 3.12, 2.93], "O47": [1.44, 4.97, 1.79], "O54": [5.75, 7.52, 2.08], "O64": [1.95, 10.8, 0.44], "O70": [3.29, 2.28, 0.77], "O71": [7.01, 4.85, 1.22], "O83": [7.6, 9.77, 1.35], "O89": [0.36, 1.94, 10.6], "O95": [4.72, 11.29, 1.02], "O102": [8.42, 6.89, 1.44], "N106": [4.79, 10.18, 1.81]}}, {"charge": "−1", "unpaired_electrons": 0, "carriers": "on or beside the defect", "lowest_of_the_charges_tried_at_fermi_levels": "above 2.27 eV and below 3.14 eV", "formation_energy_in_hse06_ev": 5.47, "formation_energy_in_r2scan_ev": 4.52, "correction_included_in_hse06_ev": 0.04, "bonds_of_the_added_N": "O at 1.51, Al at 1.87, Al at 1.89, La at 2.73 Å", "new_bonds_between_anions": ["O54–N106 at 1.51 Å"], "unpaired_electrons_tried_in_either_method": [0, 2], "starts": {"HSE06": 1, "r²SCAN": 26}, "largest_force_ev_per_angstrom": 0.033, "relaxed_positions_of_atoms_that_moved_over_0.15_angstrom": {"La31": [3.57, 9.28, 3.67], "O54": [6.0, 8.53, 3.37], "O63": [4.71, 9.52, 5.71], "O95": [4.67, 10.55, 1.61], "N106": [5.54, 7.77, 2.14]}}, {"charge": "−2", "unpaired_electrons": 1, "carriers": "on or beside the defect", "formation_energy_in_hse06_ev": 8.9, "formation_energy_in_r2scan_ev": 7.03, "correction_included_in_hse06_ev": 0.28, "bonds_of_the_added_N": "Al at 1.84, Al at 1.89, La at 2.49 Å", "atoms_with_most_spin": [{"atom": "N106", "spin": 0.8}, {"atom": "O54", "spin": 0.15, "from_the_added_atom_angstrom": 2.4, "bonds": "Al at 2.00, La at 2.43, La at 2.57, La at 2.58 Å"}], "unpaired_electrons_tried_in_either_method": [1], "starts": {"HSE06": 3, "r²SCAN": 25}, "largest_force_ev_per_angstrom": 0.02, "relaxed_positions_of_atoms_that_moved_over_0.15_angstrom": {"Al4": [5.85, 9.14, 1.45], "Al16": [6.83, 6.32, 2.19], "La22": [3.13, 6.25, 1.93], "La28": [5.02, -0.01, 10.37], "La30": [-0.52, 6.87, 2.0], "La35": [8.32, 9.72, 3.68], "La38": [0.41, 10.23, 2.24], "La41": [5.86, 7.46, 5.54], "O47": [1.62, 4.4, 1.54], "O54": [6.04, 8.93, 3.43], "O58": [7.62, 0.38, 4.8], "O63": [4.57, 9.55, 5.82], "O64": [1.95, 10.69, 0.5], "O71": [7.08, 4.83, 1.24], "O72": [7.85, 1.73, 2.34], "O75": [1.61, 8.05, 2.34], "O90": [10.46, 8.46, 3.09], "O91": [1.53, 9.67, 5.1], "O95": [4.58, 10.42, 1.62], "N106": [5.36, 7.34, 1.75]}}, {"charge": "−3", "unpaired_electrons": 0, "lowest_of_the_charges_tried_at_fermi_levels": "above 3.14 eV", "formation_energy_in_hse06_ev": 11.74, "formation_energy_in_r2scan_ev": 9.15, "correction_included_in_hse06_ev": 0.73, "bonds_of_the_added_N": "Al at 1.81, Al at 1.82, La at 2.44, La at 3.10 Å", "unpaired_electrons_tried_in_either_method": [0], "starts": {"HSE06": 1, "r²SCAN": 11}, "largest_force_ev_per_angstrom": 0.024, "relaxed_positions_of_atoms_that_moved_over_0.15_angstrom": {"Al5": [-0.03, 8.76, 5.17], "Al16": [6.75, 6.44, 2.21], "La22": [3.24, 6.38, 1.98], "La23": [2.79, 9.16, 7.62], "La30": [-0.54, 6.9, 1.98], "La31": [3.61, 9.42, 3.8], "La32": [5.97, -0.19, 6.38], "La33": [8.85, 0.52, 8.74], "La35": [8.25, 9.8, 3.82], "La38": [0.46, 10.22, 2.35], "O44": [7.68, 10.02, 7.68], "O47": [1.64, 4.4, 1.48], "O52": [10.38, 2.7, 1.7], "O53": [10.22, 0.19, 3.02], "O54": [6.05, 9.44, 4.57], "O58": [7.75, 0.53, 4.96], "O63": [3.9, 9.99, 5.92], "O64": [1.97, 10.69, 0.54], "O65": [2.65, 9.43, 10.0], "O67": [8.28, 7.82, 5.22], "O71": [6.99, 4.89, 1.28], "O72": [7.84, 1.74, 2.39], "O75": [1.55, 8.02, 2.31], "O90": [10.33, 8.4, 3.1], "O91": [1.27, 9.84, 4.75], "O98": [0.24, 7.39, 6.23], "O102": [8.29, 6.97, 1.43], "O103": [3.59, 7.12, 4.35], "N106": [5.36, 7.58, 2.02]}}]}